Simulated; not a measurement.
{"formula": "C16H16I2O14Zn2", "space_group": "C2", "property": "surface energy and band edges", "of": {"face": "(1 1 -1)", "terminations": ["I (out of HO2I), with H at 1.28 Å beneath it as cut", "HO2, with 2 H at 0.12 Å, H at 0.40 Å, HO2 (out of HO2I) at 0.65 Å and CH3O2 at 1.01 Å beneath it as cut"]}, "method": {"name": "r²SCAN+rVV10 on a slab", "program": "dft"}, "notes": ["The cut isn't flat, but goes round some atoms.", "The cut breaks 2.2 Zn–O (2.09 to 2.30 Å) bonds per nm², besides 3.3 H···O (1.75 to 1.95 Å) hydrogen bonds, for the two new faces together.", "The slab's two sides differ, so its energy and stress are their means, and any pair of numbers is in the order of the terminations.", "The slab is bare and stoichiometric. A learned potential (PET-OMat) chose its cut.", "The values leave out spin–orbit coupling.", "The remaining notes are on the crystal's structure and ground state.", "The gap in r²SCAN+rVV10 is typically 20 to 30% too narrow, by our tests."], "caution": "Some of these results are doubtful; see the notes after them.", "structure": {"cell": {"a": 10.79, "b": 9.592, "c": 11.205, "beta": 98.89}, "sites": [["Zn", "2a", 0, 0.0063, 0], ["Zn", "2a", 0, 0.4265, 0], ["H", "4c", 0.0567, 0.8098, 0.3663], ["H", "4c", 0.1052, 0.1, 0.7731], ["H", "4c", 0.1141, 0.6718, 0.0384], ["H", "4c", 0.147, 0.3261, 0.8503], ["H", "4c", 0.1706, 0.5891, 0.1523], ["H", "4c", 0.1624, 0.1868, 0.6785], ["H", "4c", 0.1752, 0.0171, 0.3066], ["H", "4c", 0.2142, 0.455, 0.9213], ["C", "4c", 0.0268, 0.7453, 0.6463], ["C", "4c", 0.0452, 0.6505, 0.5568], ["C", "4c", 0.0835, 0.8517, 0.8486], ["C", "4c", 0.1126, 0.7583, 0.7518], ["C", "4c", 0.1522, 0.5667, 0.5763], ["C", "4c", 0.1756, 0.1978, 0.1273], ["C", "4c", 0.2214, 0.6775, 0.7673], ["C", "4c", 0.2407, 0.5805, 0.6797], ["O", "4c", 0.0127, 0.9575, 0.8209], ["O", "4c", 0.0956, 0.5969, 0.0924], ["O", "4c", 0.1076, 0.3019, 0.1313], ["O", "4c", 0.133, 0.4152, 0.8886], ["O", "4c", 0.1254, 0.8254, 0.9572], ["O", "4c", 0.1692, 0.1697, 0.764], ["O", "4c", 0.1621, 0.1032, 0.0469], ["I", "4c", 0.1813, 0.4178, 0.4461]], "relaxed_in": "r²SCAN+rVV10", "starting_structure": "a measured one from the Crystallography Open Database", "slab": {"atoms": 150, "thickness_A": 18.9, "surface_cell": {"a": 7.22, "b": 12.61, "gamma": 88.0}}}, "values": {"mean_surface_energy_J_per_m2": null, "ionisation_energy_eV": null, "electron_affinity_eV": null}, "ground_state": {"method": "r²SCAN+rVV10", "program": "dft", "energy_above_hull_meV_per_atom": 155, "magnetic_order": "none"}, "notes_on_the_results": {"notes": ["As cut, the slab has an electric field inside, from a polar cut or from charge that passes between its sides, and it wasn't relaxed. Another termination of this face needn't have one. Such a field tilts a slab's levels, and makes its energy depend on its thickness. So its figures are unreliable, and none is given as a value."], "on_the_method": {"known_error": "None applies, since it gives no value."}}, "run_times": {"this_property": ["The learned potential PET-OMat, first guess at the structure, which DFT may not use (50 atoms): 21 s on 4 vCPUs (AMD EPYC).", "The learned potential PET-OMat, screening and relaxations of candidate slabs, 8 runs: from 10 s (at most 128 atoms) to 13 min (at most 200 atoms, 7 faces) on 16 vCPUs, summing to 48 min.", "r²SCAN+rVV10 single point, 18 runs: from 10 s (50 atoms, 30 k-points) to 11 min (150 atoms, 40 k-points, cell with vacuum) on 16 vCPUs, summing to 48 min.", "r²SCAN+rVV10 relaxation in a fixed cell, 3 runs (4 k-points, cell with vacuum): from 2.1 min (150 atoms, 11 steps) to 5.9 min (250 atoms, 17 steps) on 16 vCPUs (Intel Xeon), summing to 10 min.", "r²SCAN+rVV10 single point with band energies, 3 runs: from 6 s (50 atoms, 12 k-points, bands at 1 k-point) to 2.5 min (250 atoms, 6 k-points, bands at 12 k-points, cell with vacuum) on 16 vCPUs, summing to 2.9 min.", "HSE06 single point with band energies (50 atoms, 12 k-points, bands at 3 k-points): 74 s on 16 vCPUs (Intel Xeon).", "HSE06 single point (150 atoms, 2 k-points, cell with vacuum): 85 s on 16 vCPUs (AMD EPYC).", "Together these used 30 vCPU-hours.", "These runs were for 6 cuts of its faces together."]}}